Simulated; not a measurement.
{"formula": "MoMn3Pt12", "space_group": "P4/mmm", "property": "relaxed structure and formation energy", "method": {"name": "r²SCAN", "program": "our DFT code", "known_error": "On magnetic metals in our tests, it missed measured formation enthalpies by 0.08 eV per atom and volumes by 2% on average. Its competing phases and elements may have used any of our builds. Put on one zero, their energies agreed within 0.13 meV per atom in nine of ten, but about one magnetic run in fifty ended in another state."}, "notes": ["A learned potential took the relaxation's first steps, and DFT finished it. No distortion of lower symmetry was looked for, except any that an order of spins or orbitals brings, so the crystal may be unstable against one.", "The values with spin–orbit coupling rest on a further run, with no atom moved and the spins started along c. All the others leave it out. In our tests on six compounds, our DFT code and VASP differed by 0.01 eV per atom on average in the coupling's effect on the formation energy.", "The hull is built from a list of measured and predicted phases of these elements, in the same method. Most of those were relaxed by a learned potential and then loosely by DFT, which in a few left the potential's cell as it was.", "In our tests the cohesive energies of 22 transition metals missed by 0.4 eV per atom on average, and a compound carries its elements' errors in proportion.", "The states at the Fermi level are averaged over about 0.1 eV.", "A label such as Mn1 counts that element's sites, in the structure's order.", "The formation energy is relative to bcc Mo, antiferromagnetic δ-Mn (lower in r²SCAN than its usual form) and fcc Pt.", "Our list of phases has no other structure of this formula, so none was compared.", "r²SCAN can give a metal moments that are too large, or that the real one lacks, and can choose the wrong order."], "values": {"formation_energy_eV_per_atom": -0.458, "energy_above_hull_meV_per_atom": 8, "cohesive_energy_eV_per_atom": 5.68, "band_gap_eV": 0.0, "states_at_fermi_level_per_eV_per_atom": 0.74, "unenhanced_sommerfeld_coefficient_mJ_per_K2_per_mol_of_atoms": 1.75, "density_g_per_cm3": 17.94, "volume_Å3_per_atom": 15.05, "magnetic_order": "ferromagnetic", "kind_of_order_is_decided_in_this_method": true, "net_moment_μB_per_formula_unit": 15.07, "formation_energy_with_spin_orbit_eV_per_atom": -0.439, "band_gap_with_spin_orbit_eV": 0.0, "states_at_fermi_level_with_spin_orbit_per_eV_per_atom": 0.74, "dimensions_of_bonding": 3, "is_polar": false, "nearest_neighbours_Å": {"Mn–Pt": 2.73, "Mo–Pt": 2.75, "Pt–Pt": 2.75}, "neighbours": {"Mo": "12 Pt (8 at 2.75 and 4 at 2.77 Å) [cuboctahedron]", "Mn1 and Mn2": "12 Pt at 2.73 to 2.84 Å [cuboctahedron]", "Pt1": "8 Pt at 2.75 Å and 4 Mo at 2.77 Å [cuboctahedron]", "Pt2, Pt3 and Pt5": "8 Pt at 2.77 to 2.79 Å and 4 Mn at 2.73 to 2.77 Å [cuboctahedron]", "Pt4": "2 Mo at 2.75 Å, 8 Pt (2 at 2.75, 4 at 2.77 and 2 at 2.79 Å) and 2 Mn at 2.84 Å [cuboctahedron]"}, "shortest_distances_of_other_pairs_Å": {"Mn–Mn": 3.86, "Mo–Mo": 3.92, "Mo–Mn": 3.98}, "lowest_mixture_of_other_formulas": [{"formula": "MnPt3", "space_group": "Pm-3m", "share_of_atoms": 0.75, "formation_energy_eV_per_atom": -0.515, "structure_is_from": "the Materials Project"}, {"formula": "MoPt4", "space_group": "I4/m", "share_of_atoms": 0.156, "formation_energy_eV_per_atom": -0.279, "structure_is_by_analogy": true}, {"formula": "MoPt2", "space_group": "Immm", "share_of_atoms": 0.094, "formation_energy_eV_per_atom": -0.387, "structure_is_from": "the Materials Project"}], "energy_above_that_mixture_meV_per_atom": 8}, "structure": {"cell": {"a": 3.919, "c": 15.681}, "sites": [["Mo", "1a", 0, 0, 0], ["Mn", "1b", 0, 0, 0.5], ["Mn", "2g", 0, 0, 0.2539], ["Pt", "1c", 0.5, 0.5, 0], ["Pt", "1d", 0.5, 0.5, 0.5], ["Pt", "2h", 0.5, 0.5, 0.2497], ["Pt", "4i", 0, 0.5, 0.1233], ["Pt", "4i", 0, 0.5, 0.3755]], "relaxed_in": "r²SCAN", "before_relaxation": {"source": "a calculated one from the Alexandria database", "space_group": "P4/mmm", "cell": {"a": 3.942, "c": 15.777}, "sites": [["Mo", "1a", 0, 0, 0], ["Mn", "1b", 0, 0, 0.5], ["Mn", "2g", 0, 0, 0.2541], ["Pt", "1c", 0.5, 0.5, 0], ["Pt", "1d", 0.5, 0.5, 0.5], ["Pt", "2h", 0.5, 0.5, 0.2502], ["Pt", "4i", 0, 0.5, 0.1238], ["Pt", "4i", 0, 0.5, 0.3757]]}}, "run_times": {"relaxation_and_ground_state": ["The learned potential PET-OMat, first guess at the structure, which DFT may not use (16 atoms): 10 s on 4 vCPUs (AMD EPYC).", "Our DFT code, r²SCAN single point, 3 runs (16 atoms, spin-polarised): from 23 s (32 k-points) to 41 s (200 k-points, light settings) on 4 vCPUs (Intel Xeon), summing to 1.7 min.", "Our DFT code, r²SCAN single point, 19 runs (spin-polarised): from 17 s (16 atoms, 243 k-points, light settings) to 2.8 min (32 atoms, 128 k-points, light settings) on 16 vCPUs, summing to 22 min.", "Our DFT code, r²SCAN relaxation (16 atoms, 196 k-points, spin-polarised, 4 steps): 37 s on 16 vCPUs (Intel Xeon).", "Our DFT code, r²SCAN single point with band energies (16 atoms, 1,152 k-points, bands at 111 k-points, spin-polarised): 2.0 min on 16 vCPUs (Intel Xeon).", "Our DFT code, r²SCAN single point with density of states (16 atoms, 98 k-points, 784-point k-mesh for the density of states, spin-polarised): 35 s on 16 vCPUs (Intel Xeon).", "Our DFT code, r²SCAN+SOC single point with density of states (16 atoms, 98 k-points, 784-point k-mesh for the density of states): 2.1 min on 16 vCPUs (Intel Xeon).", "Together these used 7.5 vCPU-hours."]}}